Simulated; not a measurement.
{"formula": "CaAgZnAl", "space_group": "F-43m", "property": "relaxed structure and formation energy", "method": {"name": "r²SCAN", "program": "dft", "known_error": "On alloys and other crystals with few anions or none in our tests, it missed measured formation enthalpies by 0.05 eV per atom and volumes by 1.5% on average. Its competing phases and elements may have used any of our builds. Put on one zero, their energies agreed within 0.13 meV per atom in nine of ten, but about one magnetic run in fifty ended in another state."}, "notes": ["A learned potential took the relaxation's first steps, and DFT finished it. No distortion of lower symmetry was looked for, except any that an order of spins or orbitals brings, so the crystal may be unstable against one.", "The hull is built from a list of measured and predicted phases of these elements, in the same method. Most of those were relaxed by a learned potential and then loosely by DFT, which in a few left the potential's cell as it was.", "In our tests the cohesive energies of 22 transition metals missed by 0.4 eV per atom on average, and a compound carries its elements' errors in proportion.", "The states at the Fermi level are averaged over about 0.1 eV.", "The formation energy is relative to fcc Ca, fcc Ag, hcp Zn and fcc Al.", "Our list of phases has no other structure of this formula, so none was compared."], "values": {"formation_energy_eV_per_atom": -0.205, "energy_above_hull_meV_per_atom": 111, "cohesive_energy_eV_per_atom": 2.71, "band_gap_eV": 0.0, "states_at_fermi_level_per_eV_per_atom": 0.32, "unenhanced_sommerfeld_coefficient_mJ_per_K2_per_mol_of_atoms": 0.76, "density_g_per_cm3": 5.21, "volume_Å3_per_atom": 19.15, "magnetic_order": "none", "dimensions_of_bonding": 3, "is_polar": false, "nearest_neighbours_Å": {"Ag–Al": 2.92, "Ca–Zn": 2.92}, "neighbours": {"Ca": "4 Zn at 2.92 Å, 4 Ag at 2.92 Å and 6 Al at 3.37 Å", "Ag": "4 Al at 2.92 Å, 4 Ca at 2.92 Å and 6 Zn at 3.37 Å", "Zn": "4 Ca at 2.92 Å, 4 Al at 2.92 Å and 6 Ag at 3.37 Å", "Al": "4 Ag at 2.92 Å, 4 Zn at 2.92 Å and 6 Ca at 3.37 Å"}, "lowest_mixture_of_other_formulas": [{"formula": "CaZn2Al2", "space_group": "I4/mmm", "share_of_atoms": 0.455, "formation_energy_eV_per_atom": -0.338, "structure_is_from": "the Materials Project"}, {"formula": "Ca2Ag3Al", "space_group": "P6_3/mmc", "share_of_atoms": 0.409, "formation_energy_eV_per_atom": -0.317, "structure_is_from": "Alexandria"}, {"formula": "CaAg2Zn3", "space_group": "P6/mmm", "share_of_atoms": 0.136, "formation_energy_eV_per_atom": -0.238, "structure_is_from": "Alexandria"}], "energy_above_that_mixture_meV_per_atom": 111}, "structure": {"cell": {"a": 6.742}, "sites": [["Ca", "4a", 0, 0, 0], ["Ag", "4c", 0.25, 0.25, 0.25], ["Zn", "4d", 0.75, 0.75, 0.75], ["Al", "4b", 0.5, 0.5, 0.5]], "relaxed_in": "r²SCAN", "before_relaxation": {"source": "a calculated one from the Alexandria database", "space_group": "F-43m", "cell": {"a": 6.8}, "sites": [["Ca", "4a", 0, 0, 0], ["Ag", "4c", 0.25, 0.25, 0.25], ["Zn", "4d", 0.75, 0.75, 0.75], ["Al", "4b", 0.5, 0.5, 0.5]]}}, "notes_on_the_results": {"notes": ["No lower state came from starting with parallel spins."]}, "run_times": {"relaxation_and_ground_state": ["The learned potential PET-MAD, first guess at the structure, which DFT may not use (4 atoms): 22 s on 4 vCPUs (AMD EPYC).", "r²SCAN single point, 4 runs (4 atoms): from 4 s (432 k-points, light settings) to 8 s (5×5×5 k-mesh, spin-polarised) on 4 vCPUs (Intel Xeon), summing to 23 s.", "r²SCAN relaxation, 2 runs (4 atoms, 4 steps): 8 s (8×8×8 k-mesh) and 16 s (14×14×14 k-mesh) on 4 vCPUs (Intel Xeon).", "r²SCAN single point with band energies (4 atoms, 8×8×8 k-mesh, bands at 108 k-points): 7 s on 4 vCPUs (Intel Xeon).", "Together these used 5.1 vCPU-minutes."]}}